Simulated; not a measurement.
{"formula": "CuMnF6", "space_group": "R-3", "property": "lattice thermal conductivity", "of": {"temperature_K": 300}, "method": {"name": "harmonic phonons by finite displacements in r²SCAN+U", "program": "Our DFT code for the forces and phonopy 4.13 for the interpolation, with our own scripts for the force constants and sums", "known_error": "In our tests of r²SCAN, 11 of 136 crystals with a measured structure had an imaginary mode, and in 7 crystals whose lowest mode was at 20i to 73i cm⁻¹, VASP's lay within 9 cm⁻¹ of it."}, "notes": ["The modes are counted in a larger cell than the crystal's primitive one, and each wave holds several of the crystal's own. So Γ, the zone's boundary and a wave that doubles the cell are here the larger cell's, and no frequency counts as the crystal's value at one of those.", "Wavevectors q are in the reciprocal axes of the conventional cell.", "The remaining notes are on the crystal's structure and ground state.", "r²SCAN+U can choose the wrong magnetic order, or give one to a crystal that really has none."], "caution": "Some of these results are doubtful; see the notes after them.", "structure": {"cell": {"a": 4.905, "c": 13.254}, "sites": [["Cu", "3a", 0, 0, 0], ["Mn", "3b", 0, 0, 0.5], ["F", "18f", 0.0174, 0.3787, 0.2462]], "relaxed_in": "r²SCAN+U (U = 1.7 eV on Mn)", "starting_structure": "a calculated one from the Alexandria database"}, "values": {"conductivity_W_per_m_K": null}, "ground_state": {"method": "r²SCAN+U", "program": "our DFT code", "energy_above_hull_meV_per_atom": 0, "magnetic_order": "antiferromagnetic", "kind_of_order_is_decided_in_this_method": false}, "notes_on_the_results": {"notes": ["No conductivity was calculated, since the Boltzmann equation needs every phonon to be real.", "There are imaginary modes at 4 of the 8 wavevectors that were calculated. The lowest calculated mode is 68i cm⁻¹ at q = (0, 0, 3/2). It has 72% of its kinetic energy on F and 28% on Mn, and moves the atoms mostly perpendicular to c. F moves furthest. So the crystal would distort at 0 K, unless zero-point motion prevents it. Heat can make such a structure stable, which harmonic phonons can't show.", "The remaining notes are on the crystal's structure and ground state.", "The magnetic order is undecided, since the lowest states are too close to rank with confidence.", "In its magnetic order, a distortion strains the crystal by up to 2.5% and shifts atoms by up to 0.06 Å, which is averaged out in the structure that is given.", "The crystal has moments on Cu, which has no U, and in our tests on such compounds the gap in r²SCAN+U was typically a third of HSE06's."]}, "run_times": {"this_property": ["Our DFT code, r²SCAN+U single point, 222 runs (spin-polarised): from 37 s (32 atoms, 144 k-points) to 4.4 min (64 atoms, 72 k-points) on 16 vCPUs, summing to 5.9 h.", "Our DFT code, PBEsol+U single point, 3 runs (32 atoms, spin-polarised): from 9 s (32 k-points) to 49 s (112 k-points) on 16 vCPUs (AMD EPYC), summing to 69 s.", "Our DFT code, PBEsol+U search for the lowest filling of the orbitals (32 atoms, 9 k-points, spin-polarised, light settings): 86 s on 4 vCPUs (AMD EPYC).", "Our DFT code, PBEsol+U relaxation (32 atoms, 32 k-points, spin-polarised, 12 steps): 40 s on 16 vCPUs (AMD EPYC).", "Our DFT code, PBEsol+U single point with band energies, 2 runs (32 atoms, 112 k-points, spin-polarised): 42 s (bands at 14 k-points) and 66 s (bands at 78 k-points) on 16 vCPUs.", "Our DFT code, PBEsol+U DFPT permittivity and Born charges with their ground state (32 atoms, 50 k-points, further k-points of its own for the field's response, spin-polarised): 3.8 min on 16 vCPUs (AMD EPYC).", "phonopy, phonon spectrum and thermal properties from given force constants (16 atoms): 9 s on 4 vCPUs (AMD EPYC).", "phonopy, phonon density of states from given force constants (16 atoms): 4 s on 4 vCPUs (AMD EPYC).", "Together these used 96 vCPU-hours."]}}